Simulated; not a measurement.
{"formula": "Mg3CoPt12", "space_group": "P4/mmm", "property": "Bader charges", "method": {"name": "r²SCAN, with Bader's analysis of the density", "program": "our DFT code", "known_error": "In our tests on over 100 crystals, our DFT code's and VASP's mean charges of an element differed by 0.01 e in the median, and by about 0.3 e at most, in perchlorates, where our DFT code's match a calculation with all the electrons."}, "notes": ["Sites are numbered by element in the order of the structure's list, and are given only where an element's atoms differ by 0.05 e or more.", "A Bader charge is not an oxidation state: in a salt it's usually smaller, and in an alloy it also counts how the atoms share the space.", "Our own script averages the atoms' charges, and gives any maximum of the density on a bond between two like atoms of a non-metal or metalloid to those atoms.", "Electrons between the atoms, as in an electride, count as an atom's unless the density has a maximum there.", "The values leave out spin–orbit coupling.", "The remaining notes are on the crystal's structure and ground state.", "r²SCAN can give a metal moments that are too large, or that the real one lacks, and can choose the wrong order."], "values": {"mean_charges_e": {"Mg": 1.66, "Co": 0.79, "Pt": -0.48}, "charges_of_unlike_sites_e": {"Pt1": -0.56, "Pt2": -0.23, "Pt3": -0.57, "Pt4": -0.55, "Pt5": -0.41}, "mean_basin_volumes_Å3": {"Mg": 4.9, "Co": 9.8, "Pt": 17.9}}, "structure": {"cell": {"a": 3.908, "c": 15.688}, "sites": [["Mg", "1a", 0, 0, 0], ["Mg", "2g", 0, 0, 0.2513], ["Co", "1b", 0, 0, 0.5], ["Pt", "1c", 0.5, 0.5, 0], ["Pt", "1d", 0.5, 0.5, 0.5], ["Pt", "2h", 0.5, 0.5, 0.2522], ["Pt", "4i", 0, 0.5, 0.1259], ["Pt", "4i", 0, 0.5, 0.3788]], "relaxed_in": "r²SCAN", "starting_structure": "a calculated one from the Alexandria database"}, "ground_state": {"method": "r²SCAN", "program": "our DFT code", "energy_above_hull_meV_per_atom": 0, "magnetic_order": "antiferromagnetic"}, "run_times": {"this_property": ["Our DFT code, r²SCAN single point with Bader charges (32 atoms, 576 k-points, spin-polarised): 3.8 min on 16 vCPUs (Intel Xeon)."]}}